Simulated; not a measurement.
{"formula": "BiCrTe2", "space_group": "R-3m", "property": "electric field gradients and quadrupole couplings", "method": {"name": "r²SCAN+rVV10", "program": "dft", "known_error": "In our tests on 74 crystals, none a known magnet or with a U, 83 quadrupole couplings lay typically 10% from the measured ones, but small ones can be far off, and in four salts with nearly degenerate d orbitals Fe's Mössbauer splittings were mostly 1.6 to 3 times too large."}, "notes": ["The gradients are for atoms at rest. Vzz is the tensor's principal value of largest size. A coupling is the size of eQVzz/h, for the isotope's tabulated quadrupole moment Q (Stone, IAEA, INDC(NDS)-0833, 2021, and for Bi arXiv:2503.19488). The gradients are calculated with harder PAW data than usual, which can change the gradients at elements other than Bi by about a tenth.", "Spin–orbit coupling is left out, which can move the gradients at and beside Bi and Te. In our tests it moved some heavy elements' by next to nothing, and Bi's in Bi₂Se₃ by over half.", "The remaining notes are on the crystal's structure and ground state.", "r²SCAN+rVV10 can give a metal moments that are too large, or that the real one lacks, and can choose the wrong order."], "caution": "Some of these results are doubtful; see the notes after them.", "values": {"sites": {"Bi": {"Vzz_1e21_V_per_m2": 59.6, "asymmetry": 0.0, "Vzz_axis": "along c (towards a neighbouring Te)", "isotope": "209Bi", "quadrupole_coupling_size_MHz": 608, "highest_NQR_line_MHz": 101}, "Cr": {"Vzz_1e21_V_per_m2": 0.87, "asymmetry": 0.0, "isotope": "53Cr", "quadrupole_coupling_size_MHz": 3.16, "highest_NQR_line_MHz": 1.58}, "Te": {"Vzz_1e21_V_per_m2": 10.1, "asymmetry": 0.0}}}, "structure": {"cell": {"a": 3.83, "c": 27.826}, "sites": [["Bi", "3a", 0, 0, 0], ["Cr", "3b", 0, 0, 0.5], ["Te", "6c", 0, 0, 0.1114]], "relaxed_in": "r²SCAN+rVV10", "starting_structure": "a calculated one from the Alexandria database"}, "ground_state": {"method": "r²SCAN+rVV10", "program": "dft", "energy_above_hull_meV_per_atom": 106, "magnetic_order": "antiferromagnetic", "kind_of_order_is_decided_in_this_method": false}, "notes_on_the_results": {"notes": ["By Löwdin's projections, Bi's p orbital along the axis of Vzz holds 0.77 electrons, and the two across it 1.08 each on average. These counts move charge from anions to cations, so they compare only between sites with like neighbours, and to about 0.03 electron. In our tests such counts followed large changes of a gradient, but not always those of about 10%.", "At Cr and Te, a coarser mesh of k-points may change the gradient by up to a quarter, or by 0.04 × 10²¹ V/m² where it is small.", "The gradients are those of the magnetic state, whose order, uneven filling of the orbitals or slight distortion can give a site a gradient or an asymmetry that the structure's symmetry forbids. Where it makes a site's atoms differ, the largest is given. Vzz runs from +9.8 to +10.1 at Te. An NQR line leaves out the hyperfine field of that order, which would split it.", "The remaining notes are on the crystal's structure and ground state.", "The magnetic order is undecided, since the lowest states are too close to rank with confidence."]}, "run_times": {"this_property": ["r²SCAN+rVV10 single point with electric field gradients, 2 runs (16 atoms, spin-polarised, 800 eV cutoff): 95 s (196 k-points) and 1.9 min (529 k-points) on 16 vCPUs (Intel Xeon).", "r²SCAN+rVV10 single point (16 atoms, 800 k-points, spin-polarised): 1.9 min on 16 vCPUs (Intel Xeon).", "Together these used 87 vCPU-minutes."]}}